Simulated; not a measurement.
{"formula": "Ca2Cu3In5", "space_group": "Cmc2_1", "property": "Bader charges", "method": {"name": "r²SCAN, with Bader's analysis of the density", "program": "our DFT code", "known_error": "In our tests on over 100 crystals, our DFT code's and VASP's mean charges of an element differed by 0.01 e in the median, and by about 0.3 e at most, in perchlorates, where our DFT code's match a calculation with all the electrons."}, "notes": ["Sites are numbered by element in the order of the structure's list, and are given only where an element's atoms differ by 0.05 e or more.", "A Bader charge is not an oxidation state: in a salt it's usually smaller, and in an alloy it also counts how the atoms share the space.", "Our own script averages the atoms' charges, and gives any maximum of the density on a bond between two like atoms of a non-metal or metalloid to those atoms.", "Electrons between the atoms, as in an electride, count as an atom's unless the density has a maximum there."], "values": {"mean_charges_e": {"Ca": 1.35, "Cu": -0.61, "In": -0.17}, "charges_of_unlike_sites_e": {"Cu1": -0.65, "Cu2": -0.53, "Cu3": -0.66, "In1": -0.24, "In2": -0.12, "In3": -0.19, "In4": 0.04, "In5": -0.36}, "mean_basin_volumes_Å3": {"Ca": 14.2, "Cu": 19.2, "In": 25.2}}, "structure": {"cell": {"a": 4.467, "b": 26.19, "c": 7.245}, "sites": [["Ca", "4a", 0, 0.0216, 0], ["Ca", "4a", 0, 0.3243, 0.0652], ["Cu", "4a", 0, 0.1108, 0.7466], ["Cu", "4a", 0, 0.2728, 0.5731], ["Cu", "4a", 0, 0.4536, 0.7857], ["In", "4a", 0, 0.0973, 0.3686], ["In", "4a", 0, 0.2068, 0.867], ["In", "4a", 0, 0.209, 0.2733], ["In", "4a", 0, 0.3763, 0.5219], ["In", "4a", 0, 0.4465, 0.1725]], "relaxed_in": "r²SCAN", "starting_structure": "a calculated one from the Alexandria database"}, "ground_state": {"method": "r²SCAN", "program": "our DFT code", "energy_above_hull_meV_per_atom": 60, "magnetic_order": "none"}, "run_times": {"this_property": ["Our DFT code, r²SCAN single point with Bader charges (20 atoms, 288 k-points): 77 s on 16 vCPUs (Intel Xeon)."]}}